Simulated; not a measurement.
{"formula": "Eu5Pd2", "space_group": "C2/c", "property": "magnetic ground state among collinear orders", "method": {"name": "r²SCAN", "program": "dft", "known_error": "On compounds whose moments are Eu's in our tests, it told rightly whether a magnet has a net moment or is an antiferromagnet in 40 of 65, gave a net moment to 25 of the 51 antiferromagnets, and gave moments to all 6 that have no magnetic order. Its competing phases and elements may have used any of our builds. Put on one zero, their energies agreed within 0.13 meV per atom in nine of ten, but about one magnetic run in fifty ended in another state."}, "notes": ["The moments are spins alone, and a site's is that within a sphere whose radius is about 0.4 of its atom's shortest bond.", "A label such as Eu1 counts that element's sites, in the structure's order.", "The polarisation is averaged over about 0.1 eV.", "Eu's filled 4f levels lie too high, and can add states of one spin at the Fermi level, so the polarisation may be far too large.", "r²SCAN puts Eu's filled 4f levels too high, which narrows the gap of a compound of divalent Eu or closes it, and its volume can be 5% too small.", "r²SCAN can choose the wrong magnetic order in a metal."], "caution": "Some of these results are doubtful; see the notes after them.", "values": {"magnetic_order": "ferromagnetic", "kind_of_order_is_decided_in_this_method": true, "net_moment_μB_per_formula_unit": 36.71, "magnetisation_T": 1.93, "site_moments_μB": {"Eu1": 6.85, "Eu2": 6.88, "Eu3": 6.9, "Pd": -0.06}, "spin_polarisation_at_fermi_level_percent": 43, "list_of_orders": [{"order": "parallel spins", "energy_meV_per_magnetic_atom": 0}, {"order": "spins opposed in none of the Eu1–Eu3 pairs at 3.67 Å, none of the Eu1–Eu2 pairs at 3.73 Å, all of the Eu3–Eu3 pairs at 3.73 Å and all at 3.75 Å", "energy_meV_per_magnetic_atom": 20}, {"order": "spins opposed in all of the Eu1–Eu3 pairs at 3.67 Å, all of the Eu1–Eu2 pairs at 3.73 Å, none of the Eu3–Eu3 pairs at 3.73 Å and none at 3.75 Å", "energy_meV_per_magnetic_atom": 21}]}, "structure": {"cell": {"a": 16.923, "b": 6.78, "c": 7.799, "beta": 97.28}, "sites": [["Eu", "4e", 0, 0.0809, 0.25], ["Eu", "8f", 0.0919, 0.3907, 0.9206], ["Eu", "8f", 0.2184, 0.0775, 0.3179], ["Pd", "8f", 0.1086, 0.2021, 0.5793]], "relaxed_in": "r²SCAN", "starting_structure": "a calculated one from the Materials Project"}, "ground_state": {"method": "r²SCAN", "program": "dft", "energy_above_hull_meV_per_atom": 0}, "notes_on_the_results": {"notes": ["By their coarse meshes of k-points, the list's energies can be several meV off.", "This is the lowest state found from 19 collinear starts. The list's distances and energies, per Eu, are from rougher runs with fewer k-points, on the structure relaxed from parallel spins. With the two compared states relaxed and with the full k-points, the best other state (spins opposed in all of the Eu1–Eu3 pairs at 3.67 Å, none of Eu1–Eu2 at 3.73 Å, none of Eu3–Eu3 at 3.73 Å and none at 3.75 Å) lies 14.5 meV per Eu higher. The list leaves out further states, from +21 up.", "The best other state, which lay at +21 meV per Eu in the rougher runs, has relaxed into a structure that differs from the ground state's by a strain of up to 1.5% and shifts of up to 0.08 Å. A start with parallel spins that is relaxed from there reaches no clearly lower form."]}}